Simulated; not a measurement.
{"formula": "Au5Ga", "space_group": "P2_1/m", "property": "Mössbauer parameters", "of": {"nucleus": "197Au"}, "method": {"name": "r²SCAN", "program": "dft", "known_error": "Those of linear gold(I) were 11 to 38% too small, and those of square-planar gold(III) up to 1.9 mm/s off, most of all where the measured one is near zero."}, "notes": ["Spin–orbit coupling is left out, which can move the gradients at and beside Au. In our tests it moved some heavy elements' by next to nothing, and Bi's in Bi₂Se₃ by over half.", "Where the asymmetry is near 1, the signs and Vzz's axis say little."], "caution": "Some of these results are doubtful; see the notes after them.", "structure": {"cell": {"a": 4.791, "b": 8.943, "c": 5.21, "beta": 109.68}, "sites": [["Au", "2e", 0.0767, 0.25, 0.3358], ["Au", "4f", 0.0305, 0.5923, 0.2237], ["Au", "4f", 0.4633, 0.5828, 0.7519], ["Ga", "2e", 0.5012, 0.25, 0.8066]], "relaxed_in": "r²SCAN", "starting_structure": "a calculated one from the Alexandria database"}, "values": {"sites": {"Au1": {"isomer_shift_mm_per_s": null, "quadrupole_splitting_mm_per_s": 1.13, "Vzz_1e21_V_per_m2": 9.31, "asymmetry": 0.97}, "Au2": {"isomer_shift_mm_per_s": null, "quadrupole_splitting_mm_per_s": -0.9, "Vzz_1e21_V_per_m2": -7.73, "asymmetry": 0.81, "Vzz_axis": "at 75° to its shortest bond (to Ga)"}, "Au3": {"isomer_shift_mm_per_s": null, "quadrupole_splitting_mm_per_s": -1.08, "Vzz_1e21_V_per_m2": -9.02, "asymmetry": 0.9, "Vzz_axis": "at 90° to its shortest bond (to Ga)"}}}, "ground_state": {"method": "r²SCAN", "program": "dft", "energy_above_hull_meV_per_atom": 43, "magnetic_order": "none"}, "notes_on_the_results": {"notes": ["The parameters are for atoms at rest. Velocities are for the γ ray of 77.3 keV. The splitting has the sign of eQVzz, for the ground level's tabulated quadrupole moment Q of +547 mb (Stone, IAEA, INDC(NDS)-0833, 2021). A site's number counts its element's sites in the structure's order.", "At Au1 the isomer shift comes out as −0.27 mm/s.", "At Au1 the asymmetry is so near 1 that the quadrupole splitting and Vzz have no sign.", "At Au2 the isomer shift comes out as −0.14 mm/s.", "At Au2, a coarser mesh of k-points changes the quadrupole splitting by 0.05 mm/s.", "At Au3 the isomer shift comes out as +0.30 mm/s.", "By Löwdin's projections in the DFT code, Au1's d orbitals hold 9.73 electrons, and dxy + dx²−y² − (dxz + dyz)/2 − dz² is −0.01, with z along the axis of Vzz; Au2's d orbitals hold 9.72 electrons, and dxy + dx²−y² − (dxz + dyz)/2 − dz² is 0.00, with z along the axis of Vzz; Au3's d orbitals hold 9.73 electrons, and dxy + dx²−y² − (dxz + dyz)/2 − dz² is −0.02, with z along the axis of Vzz. These counts move charge from anions to cations, so they compare only between sites with like neighbours, and to about 0.03 electron. A positive imbalance makes Vzz more positive, but uneven p orbitals, which aren't counted, often outweigh it.", "The isomer shift is against a source in Pt, from the density at the nucleus by a straight line that is fitted to the measured shifts of 12 sites. It misses those by nearly a fifth of their range, so the shift isn't given as a value."]}, "run_times": {"this_property": ["r²SCAN single point with electric field gradients (12 atoms, 936 k-points): 49 s on 16 vCPUs (Intel Xeon).", "r²SCAN single point with electric field gradients on a coarser k-mesh as a check (12 atoms, 432 k-points): 1.9 min on 4 vCPUs (Intel Xeon).", "r²SCAN single point (12 atoms, 450 k-points): 18 s on 16 vCPUs (AMD EPYC).", "Together these used 25 vCPU-minutes."]}}